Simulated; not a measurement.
{"formula": "La2Zr2O7", "space_group": "Fd-3m", "property": "point defect", "of": {"defect": "Nb on Zr's site"}, "method": {"name": "HSE06 supercell at one k-point, with the atoms held where r²SCAN left them after a search in PBEsol, and corrected for its size", "program": "VASP 6.6.1, with our DFT code for the band gap and the permittivities, and pydefect 0.10.1 for the correction", "known_error": "Twenty donors' levels were 0.13 eV from measured ones on average, but the eight deeper than 0.1 eV were 0.3 off and the worst 1.2."}, "notes": ["Where Nb has a partly filled d or f shell, its levels are less sure, since its structures and spins are r²SCAN's, and a hybrid too can misplace such a shell.", "Only the nearest neighbours are listed, so longer bonds may be left out.", "The remaining notes are on the crystal's structure and ground state.", "The gap in r²SCAN is typically 20 to 30% too narrow, by our tests."], "caution": "The crystal's structure or ground state is in some doubt; see the notes after the results.", "values": {"host_band_gap_eV": 5.6, "stable_charges": [1, 0, -1, -2, -3], "transition_levels": [{"charges": "+1/0", "above_valence_band_eV": 4.11, "below_conduction_band_eV": 1.49}, {"charges": "0/-1", "above_valence_band_eV": 4.66, "below_conduction_band_eV": 0.94}, {"charges": "-1/-2", "above_valence_band_eV": 4.69, "below_conduction_band_eV": 0.91}, {"charges": "-2/-3", "above_valence_band_eV": 5.05, "below_conduction_band_eV": 0.56}]}, "structure": {"origin_choice": 2, "cell": {"a": 10.814}, "sites": [["La", "16c", 0, 0, 0], ["Zr", "16d", 0.5, 0.5, 0.5], ["O", "8a", 0.125, 0.125, 0.125], ["O", "48f", 0.4184, 0.125, 0.125]], "relaxed_in": "r²SCAN", "starting_structure": "a measured one from the Crystallography Open Database"}, "ground_state": {"method": "r²SCAN", "program": "our DFT code", "energy_above_hull_meV_per_atom": 0, "magnetic_order": "none"}, "notes_on_the_results": {"notes": ["Charges from +1 to −3 were calculated, in a supercell of 88 atoms whose images lie 10.8 Å apart. There, at one mean-value k-point, away from Γ, VASP relaxed 15 defect structures with PBEsol, and then, with r²SCAN, the best at each charge that the defect held. A relaxation stops, often at its first step in the second functional, once it is predicted to gain under 4 meV more in the first or 8 meV in the second, and that gain is counted. One that runs out of steps may have up to 50 meV left. The size correction (after Kumagai and Oba) uses a static permittivity of 30.", "VASP then ran HSE06 on five of the defect's structures and on the perfect cell, with the atoms held. Those are the states that were stable in r²SCAN or might become so, and the hybrid hasn't tested any other charge. The valence-band top is the perfect cell's highest level, moved by r²SCAN's step from its k-point to the true top, and the gap of 5.6 eV is HSE06's by our DFT code.", "As the Fermi level rises through the gap, the defect's charge goes from +1 to 0, then −1, then −2, then −3. (+1/0) lies 4.11 eV above the valence-band top and 1.49 eV below the conduction-band bottom. (0/−1) lies 4.66 eV above the valence-band top and 0.94 eV below the conduction-band bottom. (−1/−2) lies 4.69 eV above the valence-band top and 0.91 eV below the conduction-band bottom. (−2/−3) lies 5.05 eV above the valence-band top and 0.56 eV below the conduction-band bottom.", "Counting from the valence-band top, the study from r²SCAN's energies, in the same gap, has (+1/0) at 4.20 eV; (0/−1) at 4.41 eV; (−1/−2) at 4.75 eV; (−2/−3) at 4.76 eV.", "At a charge of +1, it has 6 O at 2.02 Å, where Zr had 6 O at 2.11 Å. At a charge of 0, with one unpaired electron and 90% of the atoms' spin on one Nb, it has 6 O at 2.10 Å, where Zr had 6 O at 2.11 Å. At a charge of −1, it has 6 O at 2.05 to 2.16 Å, where Zr had 6 O at 2.11 Å. At a charge of −2, with one unpaired electron and 88% of the atoms' spin on one Nb, it has 6 O at 2.11 to 2.23 Å, where Zr had 6 O at 2.11 Å, and lies 0.3 Å off the site. At a charge of −3, it has 6 O at 2.05 to 2.16 Å, where Zr had 6 O at 2.11 Å.", "The charge −1 is stable by only 0.02 eV, which is within this method's error, so it may not be stable at all. In the study in r²SCAN, the last electron at a charge of −2 and −3 is bound hardly more deeply, if at all, than one that traps itself in the perfect crystal, which gains perhaps 0.85 eV with its self-interaction avoided. So it may belong or pass to the host, and those charges may not be stable. HSE06 often makes so wide a gap too narrow, by a few tenths of an eV or, in the widest, by over 2 eV, so levels may lie further from one edge or both than is given, and one just inside the true gap may be missed.", "The remaining notes are on the crystal's structure and ground state.", "Learned potentials relaxed some other structures of this formula and put them higher, and DFT didn't calculate them, so one may still be lower."]}, "run_times": {"this_property": ["Our DFT code, r²SCAN single point (22 atoms, 3×3×3 k-mesh): 5 s on 4 vCPUs (AMD EPYC).", "Our DFT code, HSE06 single point (22 atoms, 16 k-points): 23 s on 16 vCPUs (AMD EPYC).", "Our DFT code, r²SCAN single point with band energies (22 atoms, 4×4×4 k-mesh, bands at 4 k-points): 12 s on 4 vCPUs (AMD EPYC).", "Our DFT code, r²SCAN DFPT Γ-point phonons, permittivity and Born charges with their ground state (22 atoms, 3×3×3 k-mesh, further k-points of its own for the field's response): 35 s on 16 vCPUs (AMD EPYC).", "pydefect, finite-size charge corrections, 20 runs: 2 to 5 s each on 4 vCPUs, summing to 53 s.", "Its runs, timed or not, include those on the perfect crystal, and the semilocal search for the defect's structures."]}}